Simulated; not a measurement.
{"formula": "KNiTiS3", "space_group": "P2_1/m", "property": "band gap", "method": {"name": "HSE06, without phonons or spin–orbit coupling", "program": "dft", "known_error": "In our tests on 44 magnetic insulators of 3d metals, HSE06 missed the measured gap, mostly an edge of absorption, by 0.7 eV on average, and was usually too wide."}, "notes": ["Whether the gap is direct is judged in the zone of the magnetic cell, which is twice as large as the crystal's primitive cell and folds its bands.", "HSE06 can open a false gap in a magnetic chalcogenide, pnictide or intermetallic compound of V, Cr, Fe, Co or Ni that is really a metal, or make a real gap far too wide: in one of our tests three times the measured one.", "The remaining notes are on the crystal's structure and ground state.", "r²SCAN's large moments can open a gap in a chalcogenide or pnictide of Fe, Co or Ni that is really a metal, as FeSe is, though a real gap may also be over twice as wide.", "r²SCAN can choose the wrong magnetic order, or give one to a crystal that really has none."], "caution": "The crystal's structure or ground state is in some doubt; see the notes after the results.", "values": {"band_gap_eV": 1.05, "gap_type": "indirect", "least_direct_gap_eV": 1.14, "sizes_of_the_largest_moments_within_atomic_spheres_μB": {"Ni": 0.94}}, "structure": {"cell": {"a": 8.302, "b": 3.566, "c": 8.99, "beta": 113.09}, "sites": [["K", "2e", 0.2279, 0.25, 0.2508], ["Ni", "2e", 0.0825, 0.25, 0.5963], ["Ti", "2e", 0.6875, 0.25, 0.1615], ["S", "2e", 0.1212, 0.25, 0.8585], ["S", "2e", 0.5287, 0.25, 0.8587], ["S", "2e", 0.7777, 0.25, 0.4493]], "relaxed_in": "r²SCAN", "starting_structure": "a calculated one from the Alexandria database"}, "ground_state": {"method": "r²SCAN", "program": "dft", "energy_above_hull_meV_per_atom": 0, "band_gap_eV": 0.23, "magnetic_order": "antiferromagnetic"}, "notes_on_the_results": {"notes": ["The remaining notes are on the crystal's structure and ground state.", "In its magnetic order, a distortion strains the crystal by up to 0.3% and shifts atoms by up to 0.08 Å, which is averaged out in the structure that is given."]}, "run_times": {"this_property": ["HSE06 single point with band energies, 2 runs (24 atoms, 18 k-points, spin-polarised): 2.8 min (bands at 7 k-points) and 4.0 min (bands at 9 k-points) on 16 vCPUs (Intel Xeon)."]}}